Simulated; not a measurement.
{"formula": "Au7Ge", "space_group": "Fm-3m", "property": "electric field gradients and quadrupole couplings", "method": {"name": "r²SCAN", "program": "dft", "known_error": "These runs use's own PAW data, which differ from the ground state's."}, "notes": ["The gradients are for atoms at rest. Vzz is the tensor's principal value of largest size. A coupling is the size of eQVzz/h, for the isotope's tabulated quadrupole moment Q (Stone, IAEA, INDC(NDS)-0833, 2021). A site's number counts its element's sites in the structure's order.", "Spin–orbit coupling is left out, which can move the gradients at and beside Au. In our tests it moved some heavy elements' by next to nothing, and Bi's in Bi₂Se₃ by over half."], "structure": {"cell": {"a": 8.267}, "sites": [["Au", "4a", 0, 0, 0], ["Au", "24d", 0, 0.25, 0.25], ["Ge", "4b", 0.5, 0.5, 0.5]], "relaxed_in": "r²SCAN", "starting_structure": "a calculated one from the Alexandria database"}, "values": {"sites": {"Au1": {"Vzz_1e21_V_per_m2": 0.0}, "Au2": {"Vzz_1e21_V_per_m2": 9.37, "asymmetry": 0.35, "Vzz_axis": "along ⟨110⟩ (towards a neighbouring Ge)", "isotope": "197Au", "quadrupole_coupling_size_MHz": 124, "highest_NQR_line_MHz": 63.2}, "Ge": {"Vzz_1e21_V_per_m2": 0.0}}}, "ground_state": {"method": "r²SCAN", "program": "dft", "energy_above_hull_meV_per_atom": 82, "magnetic_order": "none"}, "notes_on_the_results": {"notes": ["By Löwdin's projections in the DFT code, Au2's d orbitals hold 9.75 electrons, and dxy + dx²−y² − (dxz + dyz)/2 − dz² is +0.04, with z along the axis of Vzz. These counts move charge from anions to cations, so they compare only between sites with like neighbours, and to about 0.03 electron. A positive imbalance makes Vzz more positive, but uneven p orbitals, which aren't counted, often outweigh it.", "The gradient at Au2 is less sure than the known error says. Those of linear gold(I) were 11 to 38% too small, and those of square-planar gold(III) up to 1.9 mm/s off, most of all where the measured one is near zero."]}, "run_times": {"this_property": ["r²SCAN single point with electric field gradients (8 atoms, 14×14×14 k-mesh): 16 s on 4 vCPUs (Intel Xeon).", "r²SCAN single point with electric field gradients on a coarser k-mesh as a check (8 atoms, 11×11×11 k-mesh): 34 s on 4 vCPUs (Intel Xeon).", "r²SCAN single point (8 atoms, 9×9×9 k-mesh): 10 s on 4 vCPUs (AMD EPYC).", "Together these used 4.0 vCPU-minutes."]}}